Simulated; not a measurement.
{"formula": "Sc2GaN", "space_group": "R-3m", "property": "electric field gradients and quadrupole couplings", "method": {"name": "r²SCAN", "program": "dft", "known_error": "In our tests on 74 crystals, 83 quadrupole couplings of various elements lay typically 10% from the measured ones, and within 25% four times in five, though small ones can be far off."}, "notes": ["The gradients are for atoms at rest. Vzz is the tensor's principal value of largest size. A coupling is the size of eQVzz/h, for the isotope's tabulated quadrupole moment Q (Stone, IAEA, INDC(NDS)-0833, 2021)."], "caution": "Some of these results are doubtful; see the notes after them.", "values": {"sites": {"Sc": {"Vzz_1e21_V_per_m2": 0.8, "asymmetry": 0.0, "isotope": "45Sc", "quadrupole_coupling_size_MHz": 4.27, "highest_NQR_line_MHz": 0.915}, "Ga": {"Vzz_1e21_V_per_m2": -18.3, "asymmetry": 0.0, "Vzz_axis": "along c", "isotope": "69Ga", "quadrupole_coupling_size_MHz": 75.5, "highest_NQR_line_MHz": 37.7}, "N": {"Vzz_1e21_V_per_m2": 0.17, "asymmetry": 0.0, "isotope": "14N", "quadrupole_coupling_size_MHz": 0.084, "highest_NQR_line_MHz": 0.063}}}, "structure": {"cell": {"a": 3.225, "c": 20.847}, "sites": [["Sc", "6c", 0, 0, 0.2258], ["Ga", "3a", 0, 0, 0], ["N", "3b", 0, 0, 0.5]], "relaxed_in": "r²SCAN", "starting_structure": "a guess, made by putting other elements into a known structure and scaling its cell"}, "ground_state": {"method": "r²SCAN", "program": "dft", "energy_above_hull_meV_per_atom": 86, "magnetic_order": "none"}, "notes_on_the_results": {"notes": ["By Löwdin's projections, Ga's p orbital along the axis of Vzz holds 1.15 electrons, and the two across it 0.64 each on average. These counts move charge from anions to cations, so they compare only between sites with like neighbours, and to about 0.03 electron. In our tests such counts followed large changes of a gradient, but not always those of about 10%.", "At Sc and N, a coarser mesh of k-points may change the gradient by up to a quarter, or by 0.04 × 10²¹ V/m² where it is small."]}, "run_times": {"this_property": ["r²SCAN single point with electric field gradients (4 atoms, 17,150 k-points): 16 s on 16 vCPUs (AMD EPYC).", "r²SCAN single point with electric field gradients (4 atoms, 6,250 k-points): 10 s on 4 vCPUs (AMD EPYC).", "r²SCAN single point (4 atoms, 4,096 k-points): 16 s on 4 vCPUs (AMD EPYC).", "Together these used 6.0 vCPU-minutes."]}}